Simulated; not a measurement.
{"formula": "K2ReCl5F", "space_group": "I4mm", "property": "band gap", "method": {"name": "HSE06, without phonons or spin–orbit coupling", "program": "dft", "known_error": "In our one test on a magnet of a 4d or 5d metal HSE06's gap was about 2 eV wider than the measured one, and in 44 magnetic insulators of 3d metals it missed by 0.7 eV on average."}, "notes": ["Whether the gap is direct is judged in the zone of the magnetic cell, which is twice as large as the crystal's primitive cell and folds its bands.", "Excitations within a partly filled d shell can absorb light far below this gap.", "Spin–orbit coupling, which is left out, may change this gap.", "The remaining notes are on the crystal's structure and ground state.", "The magnetic orders were compared without spin–orbit coupling, which is strong on Re, and can change which is lowest.", "r²SCAN+rVV10 can choose the wrong magnetic order, or give one to a crystal that really has none."], "values": {"band_gap_eV": 2.88, "gap_type": "indirect", "least_direct_gap_eV": 2.93, "band_gap_with_spin_orbit_eV": null}, "structure": {"cell": {"a": 6.869, "c": 9.364}, "sites": [["K", "4b", 0, 0.5, 0], ["Re", "2a", 0, 0, 0.2496], ["Cl", "2a", 0, 0, -0.0002], ["Cl", "8c", 0.2429, 0.2429, 0.251], ["F", "2a", 0, 0, 0.4581]], "relaxed_in": "r²SCAN+rVV10", "starting_structure": "a calculated one from the Alexandria database"}, "ground_state": {"method": "r²SCAN+rVV10", "program": "dft", "energy_above_hull_meV_per_atom": 25, "band_gap_eV": 1.73, "band_gap_with_spin_orbit_eV": 1.65, "magnetic_order": "antiferromagnetic"}, "notes_on_the_results": {"notes": ["HSE06 with spin–orbit coupling isn't set up here for magnets. The change that the coupling makes in r²SCAN+rVV10 would leave a gap of 2.80 eV, but what it does to this partly filled shell there needn't hold in HSE06."]}, "run_times": {"this_property": ["HSE06 single point with band energies (18 atoms, 3×3×3 k-mesh, bands at 5 k-points, spin-polarised): 65 s on 16 vCPUs (Intel Xeon)."]}}